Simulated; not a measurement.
{"formula": "LaCoGeSi", "space_group": "P2_1/m", "property": "magnetic ground state among collinear orders", "method": {"name": "r²SCAN", "program": "dft", "known_error": "On metals of V to Ni other than oxides and halides in our tests, it told rightly whether a magnet has a net moment or is an antiferromagnet in 82 of 96, made strong magnets' net moments 14% too large on average, and gave moments to 13 of 22 that have no magnetic order. Its competing phases and elements may have used one too. Put on one zero, their energies agreed within 0.13 meV per atom in nine of ten, but about one magnetic run in fifty ended in another state."}, "notes": ["The moments are spins alone, and a site's is that within a sphere whose radius is about 0.4 of its atom's shortest bond.", "The polarisation is averaged over about 0.1 eV.", "Moments that are too large can reverse the polarisation's sign, as they do in iron.", "r²SCAN puts the magnetic metals Cr, Fe and Co too low in energy beside many of their compounds, so one that has been made can seem unstable, most of all where that element is among its competing phases.", "In our tests r²SCAN made most magnetic metals' net moments too large, a few by over half. A weak moment can be several times too large, and even a large one may not be real."], "caution": "Some of these results are doubtful; see the notes after them.", "structure": {"cell": {"a": 4.358, "b": 4.157, "c": 8.414, "beta": 103.87}, "sites": [["La", "2e", 0.117, 0.25, 0.2116], ["Co", "2e", 0.3718, 0.25, 0.6071], ["Ge", "2e", 0.4378, 0.25, 0.9009], ["Si", "2e", 0.8173, 0.25, 0.5021]], "relaxed_in": "r²SCAN", "starting_structure": "a guess, made by putting other elements into another crystal's structure, and relaxing or resizing it with learned potentials"}, "values": {"magnetic_order": "ferromagnetic", "kind_of_order_is_decided_in_this_method": true, "net_moment_μB_per_formula_unit": 0.77, "magnetisation_T": 0.12, "site_moments_μB": {"Co": 0.8}, "spin_polarisation_at_fermi_level_percent": 16, "list_of_orders": [{"order": "parallel spins", "energy_meV_per_magnetic_atom": 0}, {"order": "spins opposed in none of the Co–Co pairs at 3.13 Å, none at 3.91 Å and all at 6.76 Å", "energy_meV_per_magnetic_atom": 3.6}, {"order": "spins opposed in 1/4 of the Co–Co pairs at 3.13 Å, 1/4 at 3.91 Å and 3/4 at 6.76 Å", "energy_meV_per_magnetic_atom": 9.9}, {"order": "spins opposed in none of the Co–Co pairs at 3.13 Å, all at 3.91 Å and all at 6.76 Å", "energy_meV_per_magnetic_atom": 11.2}, {"order": "spins opposed in all of the Co–Co pairs at 3.13 Å, none at 3.91 Å and all at 6.76 Å (0.5 μB on Co)", "energy_meV_per_magnetic_atom": 52}]}, "ground_state": {"method": "r²SCAN", "program": "dft", "energy_above_hull_meV_per_atom": 5}, "notes_on_the_results": {"notes": ["By their coarse meshes of k-points, the list's energies can be several meV off.", "This is the lowest state found from 12 collinear starts. The list's distances and energies, per Co, are from rougher runs with fewer k-points, on the structure relaxed from parallel spins. With the two compared states relaxed and with the full k-points, the best other state lies 6.9 meV per Co higher. The list leaves out further states, from +14.7 up."]}}